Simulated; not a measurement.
{"series": "Ions by the loss of H from SiH(NHtBu)ₙ, in the gas", "what_changes": "the number of NHtBu ligands, n", "about": "These values are gathered from the members' own records, and the series may have further members that aren't given here. A pair of members is compared in the methods that have both. The methods disagree on it if two put it in opposite orders, each by more than any stated margin, and it's otherwise too close to tell if one is within that margin. Signs are counted likewise. A percentage is null where the mean size is within the margin. Agreement between methods doesn't show that they're right.", "quantities": [{"quantity": "the threshold at 0 K of dissociative attachment, with the electron on what is lost, in eV", "methods_and_checks": ["A threshold is the least energy that an electron has to bring for the parts at rest, with no barrier or resonance calculated, and a negative one means that the step gives out energy. Single points in PySCF, in a triple-zeta basis with diffuse functions (quadruple zeta for CCSD(T)), on ωB97X-D3(BJ) structures, with a shared spin–orbit shift and, unless the value is vertical, zero-point energy. A member may never have been made. Each ion has the lowest form that any start reached. Other isomers weren't searched for, and may lie lower. Thresholds of attachment aren't checked against measurements."], "members": [{"member": "e⁻ + SiH → Si + H⁻", "ωB97M-V": 2.33, "PBE0-D3(BJ)": 2.39, "r²SCAN-D4": 2.32, "B2GP-PLYP-D3(BJ)": 2.48, "CCSD(T)": 2.33}, {"member": "e⁻ + SiH(NHtBu) → Si(NHtBu) + H⁻", "ωB97M-V": 2.5, "PBE0-D3(BJ)": 2.47, "r²SCAN-D4": 2.39, "B2GP-PLYP-D3(BJ)": 2.62, "CCSD(T)": 2.5}, {"member": "e⁻ + SiH(NHtBu)2 → Si(NHtBu)2 + H⁻", "ωB97M-V": 0.82, "PBE0-D3(BJ)": 1.19, "r²SCAN-D4": 1.22, "B2GP-PLYP-D3(BJ)": 1.18}], "agreement": {"margin": 0.05, "all methods": {"on_each_member's_sign": {"agree": 3, "disagree": 0}, "on_each_pair's_order": {"agree": 3, "disagree": 0}}, "PBE0-D3(BJ) against ωB97M-V": {"on_each_member's_sign": {"agree": 3, "disagree": 0}, "on_each_pair's_order": {"agree": 3, "disagree": 0}, "mean_difference": 0.133, "mean_absolute_difference_as_percent_of_the_mean_size": 8.1, "mean_absolute_difference_in_changes_between_members_as_percent_of_their_mean_size": 23.8}, "r²SCAN-D4 against ωB97M-V": {"on_each_member's_sign": {"agree": 3, "disagree": 0}, "on_each_pair's_order": {"agree": 3, "disagree": 0}, "mean_difference": 0.0933, "mean_absolute_difference_as_percent_of_the_mean_size": 9.2, "mean_absolute_difference_in_changes_between_members_as_percent_of_their_mean_size": 30.4}, "B2GP-PLYP-D3(BJ) against ωB97M-V": {"on_each_member's_sign": {"agree": 3, "disagree": 0}, "on_each_pair's_order": {"agree": 3, "disagree": 0}, "mean_difference": 0.21, "mean_absolute_difference_as_percent_of_the_mean_size": 11.2, "mean_absolute_difference_in_changes_between_members_as_percent_of_their_mean_size": 14.3}, "CCSD(T) against ωB97M-V": {"on_each_member's_sign": {"agree": 2, "disagree": 0}, "on_each_pair's_order": {"agree": 1, "disagree": 0}, "mean_difference": 0.0, "mean_absolute_difference_as_percent_of_the_mean_size": 0.0, "mean_absolute_difference_in_changes_between_members_as_percent_of_their_mean_size": 0.0}}}, {"quantity": "the threshold at 0 K of dissociative ionisation, in eV", "methods_and_checks": ["A threshold is the least energy that an electron has to bring for the parts at rest, with no barrier or resonance calculated, and a negative one means that the step gives out energy. Single points in PySCF, in a triple-zeta basis with diffuse functions (quadruple zeta for CCSD(T)), on ωB97X-D3(BJ) structures, with a shared spin–orbit shift and, unless the value is vertical, zero-point energy. A member may never have been made. Each ion has the lowest form that any start reached. Other isomers weren't searched for, and may lie lower. The check that follows covers only the members that are marked as within it. On 16 measured thresholds of dissociative ionisation (of halomethanes, three hydrides and three carbonyls), ωB97M-V is off by a mean of 0.25 eV (2.1%), which passes the limit of 3% that was set beforehand, as do its trends."], "members": [{"member": "e⁻ + SiH → Si⁺ + H + 2 e⁻", "ωB97M-V": 10.99, "PBE0-D3(BJ)": 11.17, "r²SCAN-D4": 11.3, "B2GP-PLYP-D3(BJ)": 10.99, "CCSD(T)": 11.16}, {"member": "e⁻ + SiH(NHtBu) → Si(NHtBu)⁺ + H + 2 e⁻", "ωB97M-V": 9.31, "PBE0-D3(BJ)": 9.36, "r²SCAN-D4": 9.44, "B2GP-PLYP-D3(BJ)": 9.33, "CCSD(T)": 9.5}, {"member": "e⁻ + SiH(NHtBu)2 → Si(NHtBu)2⁺ + H + 2 e⁻", "ωB97M-V": 9.03, "PBE0-D3(BJ)": 8.96, "r²SCAN-D4": 8.99, "B2GP-PLYP-D3(BJ)": 8.97}], "agreement": {"margin": 0.05, "all methods": {"on_each_member's_sign": {"agree": 3, "disagree": 0}, "on_each_pair's_order": {"agree": 3, "disagree": 0}}, "PBE0-D3(BJ) against ωB97M-V": {"on_each_member's_sign": {"agree": 3, "disagree": 0}, "on_each_pair's_order": {"agree": 3, "disagree": 0}, "mean_difference": 0.0533, "mean_absolute_difference_as_percent_of_the_mean_size": 1.0, "mean_absolute_difference_in_changes_between_members_as_percent_of_their_mean_size": 12.8}, "r²SCAN-D4 against ωB97M-V": {"on_each_member's_sign": {"agree": 3, "disagree": 0}, "on_each_pair's_order": {"agree": 3, "disagree": 0}, "mean_difference": 0.133, "mean_absolute_difference_as_percent_of_the_mean_size": 1.6, "mean_absolute_difference_in_changes_between_members_as_percent_of_their_mean_size": 17.9}, "B2GP-PLYP-D3(BJ) against ωB97M-V": {"on_each_member's_sign": {"agree": 3, "disagree": 0}, "on_each_pair's_order": {"agree": 3, "disagree": 0}, "mean_difference": -0.0133, "mean_absolute_difference_as_percent_of_the_mean_size": 0.3, "mean_absolute_difference_in_changes_between_members_as_percent_of_their_mean_size": 4.1}, "CCSD(T) against ωB97M-V": {"on_each_member's_sign": {"agree": 2, "disagree": 0}, "on_each_pair's_order": {"agree": 1, "disagree": 0}, "mean_difference": 0.18, "mean_absolute_difference_as_percent_of_the_mean_size": 1.8, "mean_absolute_difference_in_changes_between_members_as_percent_of_their_mean_size": 1.2}}}, {"quantity": "the threshold at 0 K of dissociative attachment, with the electron on what remains, in eV", "methods_and_checks": ["A threshold is the least energy that an electron has to bring for the parts at rest, with no barrier or resonance calculated, and a negative one means that the step gives out energy. Single points in PySCF, in a triple-zeta basis with diffuse functions (quadruple zeta for CCSD(T)), on ωB97X-D3(BJ) structures, with a shared spin–orbit shift and, unless the value is vertical, zero-point energy. A member may never have been made. Each ion has the lowest form that any start reached. Other isomers weren't searched for, and may lie lower. Thresholds of attachment aren't checked against measurements."], "members": [{"member": "e⁻ + SiH → Si⁻ + H", "ωB97M-V": 1.82, "PBE0-D3(BJ)": 1.53, "r²SCAN-D4": 1.48, "B2GP-PLYP-D3(BJ)": 1.73, "CCSD(T)": 1.64}, {"member": "e⁻ + SiH(NHtBu) → Si(NHtBu)⁻ + H", "note": "The singlet of Si(NHtBu)⁻ lies too close to its triplet to be sure of its spin.", "ωB97M-V": 3.28, "PBE0-D3(BJ)": 2.9, "r²SCAN-D4": 2.85, "B2GP-PLYP-D3(BJ)": 3.13, "CCSD(T)": 3.14}], "agreement": {"margin": 0.05, "all methods": {"on_each_member's_sign": {"agree": 2, "disagree": 0}, "on_each_pair's_order": {"agree": 1, "disagree": 0}}, "PBE0-D3(BJ) against ωB97M-V": {"on_each_member's_sign": {"agree": 2, "disagree": 0}, "on_each_pair's_order": {"agree": 1, "disagree": 0}, "mean_difference": -0.335, "mean_absolute_difference_as_percent_of_the_mean_size": 13.1, "mean_absolute_difference_in_changes_between_members_as_percent_of_their_mean_size": 6.2}, "r²SCAN-D4 against ωB97M-V": {"on_each_member's_sign": {"agree": 2, "disagree": 0}, "on_each_pair's_order": {"agree": 1, "disagree": 0}, "mean_difference": -0.385, "mean_absolute_difference_as_percent_of_the_mean_size": 15.1, "mean_absolute_difference_in_changes_between_members_as_percent_of_their_mean_size": 6.2}, "B2GP-PLYP-D3(BJ) against ωB97M-V": {"on_each_member's_sign": {"agree": 2, "disagree": 0}, "on_each_pair's_order": {"agree": 1, "disagree": 0}, "mean_difference": -0.12, "mean_absolute_difference_as_percent_of_the_mean_size": 4.7, "mean_absolute_difference_in_changes_between_members_as_percent_of_their_mean_size": 4.1}, "CCSD(T) against ωB97M-V": {"on_each_member's_sign": {"agree": 2, "disagree": 0}, "on_each_pair's_order": {"agree": 1, "disagree": 0}, "mean_difference": -0.16, "mean_absolute_difference_as_percent_of_the_mean_size": 6.3, "mean_absolute_difference_in_changes_between_members_as_percent_of_their_mean_size": 2.7}}}]}